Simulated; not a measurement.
{"formula": "Ni0.875Mg0.125WO4", "space_group": "P2/c", "property": "random alloy", "of": {"alloy": "Ni1-xMgxWO4", "x": 0.125}, "method": {"name": "r²SCAN+U (U = 2.4 eV on Ni and 3 eV on W) on a special quasirandom cell of 96 atoms, at 0 K and without the entropy of mixing; the gap is HSE06's without spin–orbit coupling, from that cell's highest filled level to its lowest empty one", "program": "The DFT code, and icet 4.0 for the arrangement", "known_error": "In our tests on 44 magnetic insulators of 3d metals, HSE06 missed the measured gap, mostly an edge of absorption, by 0.7 eV on average, and was usually too wide."}, "notes": ["The gap is that of one small arrangement, whose outermost levels may lie on a few atoms, so it can differ in a larger cell.", "In our tests two codes' mixing energies differed by up to 1.3 meV per atom, which here would be 0.07 eV in the interaction parameter.", "r²SCAN+U can choose the wrong magnetic order for an end member, or give one to a crystal that really has none.", "The cell holds only 2 Mg atoms, so it is a rough stand-in for a random alloy.", "The distances are means over each shared site's 6 nearest atoms.", "The formation energy is relative to Ni's fitted energy, hcp Mg, W's fitted energy and O₂'s fitted energy."], "values": {"band_gap_eV": 4.06, "mixing_energy_meV_per_atom": 0.2, "interaction_parameter_eV_per_shared_site": 0.014, "formation_energy_eV_per_atom": -2.022, "net_spin_moment_μB_per_atom": 0.0, "mean_sizes_of_spin_moments_in_atomic_spheres_μB": {"Ni": 1.71}, "density_g_per_cm3": 7.79, "volume_Å3_per_atom": 10.74, "volume_above_vegards_law_percent": -0.1, "mean_nearest_neighbour_distances_Å": {"Ni–O": 2.07, "Mg–O": 2.08}}, "structure": {"cell": {"a": 4.62, "b": 5.673, "c": 4.918, "beta": 90.02}, "sites": [[{"Ni": 0.875, "Mg": 0.125}, "2e", 0, 0.1594, 0.25], ["W", "2f", 0.5, 0.6802, 0.25], ["O", "4g", 0.2421, 0.1227, 0.5971], ["O", "4g", 0.2814, 0.392, 0.0677]], "relaxed_in": "r²SCAN+U", "starting_structure": "one between the relaxed NiWO4 and MgWO4, both begun in the structure of NiWO4, which is a measured one from the Crystallography Open Database"}, "ground_state": {"method": "r²SCAN+U", "program": "dft", "energy_above_hull_meV_per_atom": 0}, "notes_on_the_results": {"notes": ["The cell's spins were started in the antiferromagnetic order that was found for NiWO4. No other start was tried, so a lower state may exist, and a real alloy's spins may be disordered. The mixing energy is taken from each end member's own lowest state, which for MgWO4 has no moments.", "The structure is the supercell's average, in NiWO4's symmetry, and the atoms lie up to 0.04 Å from its sites. A learned potential took the relaxation's first steps, and DFT finished it."]}, "run_times": {"this_property": ["r²SCAN+U single point, 15 runs: from 8 s (12 atoms, 72 k-points, light settings) to 84 s (24 atoms, 150 k-points, spin-polarised) on 4 vCPUs, summing to 5.2 min.", "r²SCAN+U single point, 6 runs (24 atoms, spin-polarised, light settings): from 7 s (36 k-points) to 10 s (45 k-points) on 16 vCPUs (AMD EPYC), summing to 53 s.", "r²SCAN+U relaxation (12 atoms, 72 k-points, spin-polarised, 7 steps): 41 s on 4 vCPUs (Intel Xeon Platinum 8488C).", "r²SCAN+U single point with band energies, 3 runs (24 atoms, spin-polarised): from 61 s (150 k-points, bands at 26 k-points) to 69 s (24 k-points, bands at 15 k-points) on 4 vCPUs, summing to 3.3 min.", "r²SCAN+U+SOC single point with band energies (24 atoms, 24 k-points, bands at 15 k-points): 99 s on 16 vCPUs (AMD EPYC).", "The learned potential PET-MAD, first guess at the structure, which DFT may not use (12 atoms): 8 s on 4 vCPUs (AMD EPYC).", "r²SCAN+U single point, 2 runs (12 atoms): 19 s (300 k-points) and 22 s (72 k-points, spin-polarised) on 4 vCPUs (Intel Xeon).", "r²SCAN+U single point (96 atoms, 4×4×4 k-mesh, spin-polarised): 16 min on 16 vCPUs (Intel Xeon).", "r²SCAN+U relaxation (12 atoms, 72 k-points, 6 steps): 19 s on 4 vCPUs (Intel Xeon).", "r²SCAN+U relaxation (96 atoms, 12 k-points, spin-polarised, 6 steps): 3.7 min on 16 vCPUs (Intel Xeon).", "r²SCAN+U single point with band energies, 5 runs: from 8 s (12 atoms, 300 k-points, bands at 163 k-points) to 17 min (96 atoms, 4×4×4 k-mesh, bands at 26 k-points, spin-polarised) on 16 vCPUs (Intel Xeon), summing to 50 min.", "r²SCAN+U single point with band energies, 2 runs (12 atoms, 300 k-points): 22 s (bands at 30 k-points) and 23 s (bands at 20 k-points) on 4 vCPUs (Intel Xeon).", "The learned potential PET-OMat, relaxations of the shaken end members, with the choice of their supercell (96 atoms): 32 s on 4 vCPUs (AMD EPYC).", "icet and the learned potential PET-OMat, search for a special quasirandom structure, and its relaxation to start DFT from (96 atoms): 27 s on 4 vCPUs (AMD EPYC).", "HSE06 single point with band energies (96 atoms, 8 k-points, bands at 2 k-points, spin-polarised): 11 min on 32 vCPUs (Intel Xeon).", "Together these used 26 vCPU-hours.", "Of these, the runs added for a random alloy's supercell (methods run: r²SCAN+U, a learned potential, HSE06) used 25 vCPU-hours.", "A calculation may also rest on runs that weren't added for it.", "Its runs, timed or not, include those on its pure end members."]}}